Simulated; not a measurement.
{"formula": "Na3Rh(NO2)6", "space_group": "R-3m", "property": "electronic permittivity and Born charges", "method": {"name": "HSE06 perturbation theory, with the ions held, on the structure from r²SCAN", "program": "dft", "known_error": "In our tests of HSE06 on 19 crystals without moments, the electronic permittivity was typically 2% from the measured one, and at worst 35% too low."}, "notes": ["The indices and the reflectance, at normal incidence, hold well below the gap and above the vibrations, and the polarisability is by Clausius and Mossotti's relation. A single permittivity is a mean over directions, and the single index and the reflectance follow from the mean electronic permittivity. The principal indices are listed lowest first, and the birefringence is their spread.", "Tensors have x along a and y in the plane of a and b, and a Born tensor is that of the atom at its site's listed position, with a row for each direction of the field. An element's sites are numbered in the structure's order.", "The structure's stability wasn't tested in HSE06.", "The remaining notes are on the crystal's structure and ground state.", "In our tests on compounds of Rh, Ir, Pd, Pt or Au with oxygen or a halogen, the gap in r²SCAN was typically 30 to 50% narrower than HSE06's, which may itself be too wide."], "values": {"electronic_permittivity": 2.73, "refractive_index": 1.65, "principal_refractive_indices": [1.612, 1.612, 1.735], "birefringence": 0.124, "reflectance_below_the_gap": 0.061, "electronic_polarisability_Å3_per_formula_unit": 23.5, "electronic_permittivity_tensor": [[2.6, 0, 0], [0, 2.6, 0], [0, 0, 3.01]], "born_charges_e": [{"site": "Na1", "mean": 1.3, "tensor": [[1.46, 0, 0], [0, 1.46, 0], [0, 0, 0.96]]}, {"site": "Na2", "mean": 1.29, "tensor": [[1.18, 0, 0], [0, 1.18, 0], [0, 0, 1.49]]}, {"site": "Rh", "mean": 1.03, "tensor": [[1.24, 0, 0], [0, 1.24, 0], [0, 0, 0.61]]}, {"site": "N", "mean": 1.51, "tensor": [[1.46, -0.63, -0.39], [-0.63, 0.72, 0.23], [-0.3, 0.17, 2.34]]}, {"site": "O1", "mean": -1.14, "tensor": [[-0.83, 0.22, -0.02], [0.22, -0.57, 0.01], [-0.33, 0.19, -2.02]]}, {"site": "O2", "mean": -1.18, "tensor": [[-1.64, 0.71, 0.19], [0.71, -0.83, -0.11], [0.33, -0.19, -1.08]]}]}, "structure": {"cell": {"a": 7.945, "c": 14.718}, "sites": [["Na", "3a", 0, 0, 0], ["Na", "6c", 0, 0, 0.2328], ["Rh", "3b", 0, 0, 0.5], ["N", "18h", 0.1259, 0.8741, 0.5773], ["O", "18h", 0.1244, 0.8756, 0.6607], ["O", "18h", 0.1283, 0.8717, 0.1291]], "relaxed_in": "r²SCAN", "starting_structure": "a measured one from the Crystallography Open Database"}, "ground_state": {"method": "r²SCAN", "program": "dft", "energy_above_hull_meV_per_atom": 65, "magnetic_order": "none"}, "run_times": {"this_property": ["HSE06 single point (22 atoms, 16 k-points): 11 s on 16 vCPUs (AMD EPYC).", "HSE06 DFPT permittivity and Born charges with their ground state (22 atoms, 16 k-points, further k-points of its own for the field's response): 53 s on 16 vCPUs (AMD EPYC).", "Together these used 17 vCPU-minutes."]}}